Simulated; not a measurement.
{"formula": "WSe2", "space_group": "P6_3/mmc", "property": "point defect", "of": {"defect": "Mo on W's site"}, "method": {"name": "HSE06 supercell at one k-point, with the atoms relaxed from where r²SCAN+rVV10 left them after a search in PBEsol, and corrected for its size, with r²SCAN+rVV10's changes of energy in a larger supercell of 114 atoms", "program": "VASP 6.6.1, with our DFT code for the band gap and the permittivities, and pydefect 0.10.1 for the correction", "known_error": "This sort of defect wasn't checked systematically, but donors' levels deeper than 0.1 eV were 0.3 eV from measured ones on average, and anion vacancies' 0.5 eV; those tests had no larger supercell and no relaxation in the hybrid."}, "notes": ["Charges from +2 to 0 were calculated, in a supercell of 54 atoms whose images lie 9.9 Å apart. There, at one mean-value k-point, away from Γ, VASP relaxed nine defect structures with PBEsol, and then, with r²SCAN+rVV10, the best at each charge that the defect held. A relaxation stops, often at its first step in the second functional, once it is predicted to gain under 4 meV more in the first or 8 meV in the second, and that gain is counted. One that runs out of steps may have up to 50 meV left. The size correction (after Kumagai and Oba) uses a static permittivity of 6.4 to 14.6 by axis.", "Only the nearest neighbours are listed, so longer bonds may be left out.", "The remaining notes are on the crystal's structure and ground state.", "The gap in r²SCAN+rVV10 is typically 20 to 30% too narrow, by our tests."], "caution": "Some of these results are doubtful; see the notes after them.", "values": {"host_band_gap_eV": 1.52, "stable_charges": [0], "further_charges_may_be_stable": true, "transition_levels": []}, "structure": {"cell": {"a": 3.3, "c": 13.149}, "sites": [["W", "2c", "1/3", "2/3", 0.25], ["Se", "4f", "1/3", "2/3", 0.6233]], "relaxed_in": "r²SCAN+rVV10", "starting_structure": "a measured one from the Crystallography Open Database"}, "ground_state": {"method": "r²SCAN+rVV10", "program": "our DFT code", "energy_above_hull_meV_per_atom": 0, "magnetic_order": "none"}, "notes_on_the_results": {"notes": ["VASP then relaxed the perfect cell and one of the defect's structures in HSE06, on the same lattice but without dispersion forces. The perfect cell's atoms moved by up to 0.02 Å, which gained 0.13 eV, and the defect's structures were given the same moves beforehand. The valence-band top is the perfect cell's highest level, moved by r²SCAN's step from its k-point to the true top. The gap of 1.52 eV is HSE06's by our DFT code on r²SCAN's structure, plus the 0.02 eV by which relaxing widened it at the cell's k-point. These values leave out spin–orbit coupling, which narrows the ground state's gap by 0.08 eV.", "With r²SCAN+rVV10, VASP also relaxed the states that are stable or nearly so in a larger supercell, of 114 atoms whose images lie 14.4 Å apart, and corrected them likewise. That changed their energies by +0.01 eV at 0. HSE06 wasn't run in that cell, and its energies at those charges are given the same changes.", "The defect is neutral at every Fermi level, with no level found in the gap. No positive state was found to be stable in the gap. No negative state was found to be stable in the gap.", "Counting from the valence-band top, the study from r²SCAN+rVV10's energies, in HSE06's gap of 1.50 eV on r²SCAN's structure, has no level in the gap.", "At a charge of 0, it has 6 Se at 2.51 Å, where W had 6 Se at 2.52 Å.", "The defect's own relaxation in HSE06 gained 0.00 eV at 0.", "Where Mo has a partly filled d or f shell, its levels are less sure, since its starting structures and spins are r²SCAN's, and a hybrid too can misplace such a shell. No run was made at a negative charge, since the search stops where PBEsol shows no level of the defect's own for more electrons, so such a state isn't ruled out."]}, "run_times": {"this_property": ["Our DFT code, r²SCAN single point, 2 runs (6 atoms): 4 s (363 k-points) and 6 s (98 k-points) on 4 vCPUs.", "Our DFT code, r²SCAN single point with band energies, 3 runs (6 atoms): from 4 s (98 k-points, bands at 27 k-points) to 15 s (243 k-points, bands at 4 k-points) on 4 vCPUs, summing to 28 s.", "Our DFT code, HSE06 single point with band energies (6 atoms, 128 k-points, bands at 3 k-points): 21 s on 16 vCPUs (AMD EPYC).", "Our DFT code, r²SCAN DFPT Γ-point phonons, permittivity and Born charges with their ground state (6 atoms, 128 k-points, 128-point k-mesh for the density and further k-points of its own for the field's response): 44 s on 4 vCPUs (AMD EPYC 9R45).", "pydefect, finite-size charge corrections, 3 runs: 2 s each on 4 vCPUs (Intel Xeon), summing to 6 s.", "Its runs, timed or not, include those on the perfect crystal, and the semilocal search for the defect's structures."]}}